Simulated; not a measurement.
{"formula": "Tb7IrBr12", "space_group": "R-3", "property": "relaxed structure and formation energy", "method": {"name": "r²SCAN+rVV10", "program": "our DFT code"}, "notes": ["A learned potential took the relaxation's first steps, and DFT finished it. No distortion of lower symmetry was looked for, except any that an order of spins or orbitals brings, so the crystal may be unstable against one.", "The values with spin–orbit coupling rest on a further run, with no atom moved. All the others leave it out.", "The hull is built from a list of measured and predicted phases of these elements, in the same method. Most of those were relaxed by a learned potential and then loosely by DFT, which in a few left the potential's cell as it was.", "A label such as Tb1 counts that element's sites, in the structure's order.", "Our list of phases has no other structure of this formula, so none was compared.", "Tb is calculated as trivalent, with its 4f electrons held in the core, so their moment and levels are left out. Its PAW file is pslibrary's, regenerated with an added f projector that was set by agreement with VASP.", "Holding 4f in the core leaves false steps in formation energy from one lanthanide to the next. The energy above the hull mostly cancels these steps. A frozen 4f shell overstates the lanthanides' contraction. In our r²SCAN tests against measured cells, insulators' volumes were typically 2% too large with Pr or Nd and 1 to 2% too small with Dy to Tm, against 0.5% too large with Y, La or Lu.", "Its values with spin–orbit coupling are our DFT code's without it, plus the changes that VASP finds in r²SCAN, since our DFT code can't add it with our PAW files that hold 4f electrons in the core."], "caution": "Some of these results are doubtful; see the notes after them.", "structure": {"cell": {"a": 14.605, "c": 10.137}, "sites": [["Tb", "3a", 0, 0, 0], ["Tb", "18f", 0.0455, 0.1678, 0.3515], ["Ir", "3b", 0, 0, 0.5], ["Br", "18f", 0.0187, 0.5877, 0.1611], ["Br", "18f", 0.0489, 0.1781, 0.8427]], "relaxed_in": "r²SCAN+rVV10", "before_relaxation": {"source": "a guess, made by putting other elements into another crystal's structure, and relaxing or resizing it with learned potentials", "space_group": "R-3", "cell": {"a": 14.709, "c": 10.252}, "sites": [["Tb", "3a", 0, 0, 0], ["Tb", "18f", 0.0408, 0.1646, 0.3565], ["Ir", "3b", 0, 0, 0.5], ["Br", "18f", 0.0211, 0.5834, 0.1541], ["Br", "18f", 0.0453, 0.1698, 0.8389]]}}, "values": {"formation_energy_eV_per_atom": -1.883, "energy_above_hull_meV_per_atom": 4, "band_gap_eV": 0.24, "gap_is_direct": false, "least_direct_gap_eV": 0.26, "density_g_per_cm3": 6.02, "volume_Å3_per_atom": 31.21, "magnetic_order_without_4f_moments": "none", "formation_energy_with_spin_orbit_eV_per_atom": -1.876, "dimensions_of_bonding": 3, "is_polar": false, "nearest_neighbours_Å": {"Tb–Ir": 2.66, "Tb–Br": 2.82}, "neighbours": {"Tb1": "6 Br at 2.82 Å [TbBr₆ octahedron]", "Tb2": "1 Ir at 2.66 Å, 5 Br at 2.91 to 3.01 Å and 4 Tb (2 at 3.73 and 2 at 3.80 Å)", "Ir": "6 Tb at 2.66 Å [octahedron]", "Br1": "3 Tb (1 at 2.91, 1 at 2.92 and 1 at 3.01 Å)", "Br2": "3 Tb (1 at 2.82, 1 at 2.99 and 1 at 3.01 Å)"}, "lowest_mixture_of_other_formulas": [{"formula": "Tb6IrBr10", "space_group": "P-1", "share_of_atoms": 0.85, "formation_energy_eV_per_atom": -1.876, "structure_is_from": "the Materials Project"}, {"formula": "TbBr2", "space_group": "P6_3/mmc", "share_of_atoms": 0.15, "formation_energy_eV_per_atom": -1.946, "structure_is_by_analogy": true}], "energy_above_that_mixture_meV_per_atom": 4}, "notes_on_the_results": {"notes": ["With a gap as narrow as this crystal's, r²SCAN+rVV10 can put the wrong valley lowest, as it does in Ge.", "Through its 6 Br, Tb1 shares edges with 6 Tb. Through its 5 Br, Tb2 shares edges with 2 Tb, and corners with 6 Tb (Tb–Br–Tb 79 to 174°). That count leaves out Ir.", "The formation energy is relative to hcp Tb (taken without spin, though weak 5d moments would lower that metal by about 20 meV per atom in r²SCAN with 4f frozen), fcc Ir and solid Br₂.", "No moments survive from a start with parallel spins.", "The band gap is indirect, from a point near k = (0.37, −0.03, 0.18) to a point near k = (0, 0, 0.47). At their nearest, the two edges' k-points lie 0.25 Å⁻¹ apart. The least direct gap lies at the zone-boundary point k = (0.5, 0, 0.5). Here k is in the reciprocal axes of the conventional cell.", "In VASP's r²SCAN, the gap with spin–orbit coupling is 0.17 eV, against 0.25 eV without it. Spin–orbit coupling changes the gap by at most a third, and on average narrows the direct gaps by under a third of the least one, so the bands are taken not to be inverted by it. Its band edges weren't searched for again with spin–orbit coupling, so its gap with that may be too wide. That doesn't show what the gap in our DFT code's r²SCAN+rVV10 would be with the coupling.", "In r²SCAN+rVV10, a gap as narrow as this crystal's is often half the real one, or less."], "on_the_method": {"known_error": "On compounds with a large volume per atom in our tests, it missed measured formation enthalpies by 0.06 eV per atom and volumes by 1.7% on average. Its competing phases and elements may have used any of our builds. Put on one zero, their energies agreed within 0.13 meV per atom in nine of ten, but about one magnetic run in fifty ended in another state."}}, "run_times": {"relaxation_and_ground_state": ["The learned potential PET-OMat, first guess at the structure, which DFT may not use (20 atoms): 10 s on 4 vCPUs (AMD EPYC).", "Our DFT code, r²SCAN+rVV10 single point, 3 runs (20 atoms): from 8 s (3×3×3 k-mesh, spin-polarised, light settings) to 18 s (4×4×4 k-mesh) on 16 vCPUs (Intel Xeon), summing to 37 s.", "Our DFT code, r²SCAN+rVV10 single point (20 atoms, 3×3×3 k-mesh, light settings): 9 s on 4 vCPUs (Intel Xeon).", "Our DFT code, r²SCAN+rVV10 relaxation (20 atoms, 28 k-points, 7 steps): 20 s on 16 vCPUs (Intel Xeon).", "Our DFT code, r²SCAN+rVV10 single point with band energies, 3 runs (20 atoms, 54 k-points): from 19 s (bands at 19 k-points) to 34 s (bands at 36 k-points) on 16 vCPUs (Intel Xeon), summing to 77 s."]}}